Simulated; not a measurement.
{"formula": "YWN3", "space_group": "P2_1/m", "property": "point defect", "of": {"defect": "Mg on Y's site"}, "method": {"name": "r²SCAN supercell at one k-point, searched from several starting structures in PBEsol, corrected for its size, and set against HSE06's band edges", "program": "VASP 6.6.1, with our DFT code for the band edges and the permittivity, and pydefect 0.10.1 for the correction", "known_error": "Twenty-four acceptors' levels were 0.26 eV from measured ones on average, and mostly too deep; formation energies were 0.5 eV off for Schottky and Frenkel pairs, nearly all in halides, and a like calculation of neutral oxygen vacancies was 0.8 eV off."}, "notes": ["Charges from +3 to −1 were calculated, in a supercell of 80 atoms whose images lie 10.9 Å apart. There, at one mean-value k-point, away from Γ, VASP relaxed 18 defect structures with PBEsol, and then, with r²SCAN, the best at each charge that the defect held. A relaxation stops, often at its first step in the second functional, once it is predicted to gain under 4 meV more in the first or 8 meV in the second, and that gain is counted. One that runs out of steps may have up to 50 meV left. The size correction (after Kumagai and Oba) uses a static permittivity of 13 to 24 by axis.", "Each charge's spin was chosen at a k-point that splits degenerate levels, and in PBEsol unless another came close there, so a higher one may be the true one. Only the nearest neighbours are listed, so longer bonds may be left out.", "The remaining notes are on the crystal's structure and ground state.", "The gap in r²SCAN is typically 20 to 30% too narrow, by our tests."], "caution": "Some of these results are doubtful; see the notes after them.", "values": {"host_band_gap_eV": 2.39, "stable_charges": [3, -1], "transition_levels": [{"charges": "+3/-1", "above_valence_band_eV": 0.59, "below_conduction_band_eV": 1.8}], "formation_energy_with_fermi_level_at_valence_band_top_eV": {"+3": 1.88, "+2": 2.79, "+1": 3.89, "-1": 4.24}, "formation_energy_with_fermi_level_in_mid_gap_eV": 3.04, "growth_for_these_energies": {"chemical_potentials_from_elements_at_0_K_eV": {"Mg": -2.28, "Y": -2.91}, "in_equilibrium_with": ["elemental W", "solid YN from the Materials Project", "solid MgWN₂ (structure by analogy)"]}, "unpaired_electrons": {"+3": 2, "-1": 0}}, "structure": {"cell": {"a": 5.714, "b": 3.633, "c": 7.924, "beta": 108.28}, "sites": [["Y", "2e", 0.2015, 0.25, 0.3998], ["W", "2e", 0.3847, 0.25, 0.8197], ["N", "2e", 0.0728, 0.25, 0.6539], ["N", "2e", 0.5612, 0.25, 0.6637], ["N", "2e", 0.6324, 0.25, 0.0904]], "relaxed_in": "r²SCAN", "starting_structure": "a calculated one from the Materials Project"}, "ground_state": {"method": "r²SCAN", "program": "our DFT code", "energy_above_hull_meV_per_atom": 36, "magnetic_order": "none"}, "notes_on_the_results": {"notes": ["Aligned by the mean electrostatic potential, HSE06's valence-band top lies 0.42 eV below r²SCAN's, and its conduction-band bottom 0.27 eV above r²SCAN's, whose gap is 1.70 eV with the supercell's settings. These values leave out spin–orbit coupling, which hardly changes the ground state's gap. Unless it is said below, a deep level stays put while those edges move, so its depth changes by that edge's shift.", "The level (+3/−1) takes more than one electron at once (negative U), and there the charge +2 lies 0.32 eV higher, +1 lies 0.83 eV higher and 0 lies 0.20 eV higher with its hole self-trapped (and its self-interaction taken out).", "At a charge of −1, it has 6 N at 2.29 to 2.40 Å, where Y had 6 N at 2.35 to 2.43 Å. At a charge of +3, with two unpaired electrons and 70% of the atoms' spin on two N, it has 4 N at 2.04 to 2.21 Å, where Y had 6 N at 2.35 to 2.43 Å (of which 2 N are now 2.70 to 2.79 Å away), and lies 0.5 Å off the site, and one N atom has moved 1.6 Å off its site, and two N have formed a bond of 1.28 Å.", "By these energies the crystal can't form from N₂ at 1000 K and 1 bar (−1.03 eV for N), so the growth that needs the least of that gas is taken, whether or not it is the best.", "The following capture's numbers are only for information, and aren't settled, since one of its two states is never stable. At a charge of 0 the defect can capture an electron from the conduction-band bottom, which frees 1.99 eV. The atoms then move, by 2.4 amu^½ Å in mass-weighted distance, and give 0.47 eV to phonons, so the emission peaks at 1.53 eV. Of that relaxation, 0.17 eV is the correction for the cell's size, mostly for the ions' polarisation beyond it. The motion and its forces are only those within the cell. By the forces that set off that motion, the phonons' mean energy is 61 meV, and so the Huang–Rhys factor is 7.7. That makes the band 0.40 eV wide at half its height in the cold, and 0.44 eV at 300 K. The two states' parabolas cross 1.2 eV up, which is the classical barrier to capture without light. Any error in HSE06's gap passes into these energies. This capture is at the level (0/−1), 0.39 eV above the valence-band top and 1.99 eV below the conduction-band bottom. That isn't among the levels above, since the state at a charge of 0 misses being stable by 0.20 eV where it comes nearest. In that state the hole traps itself. 28% of its orbital is on one N, with 27% in all on three more N nearby. The first N's 3 bonds to W, of 1.97 to 2.18 Å, lengthen by between 0.02 and 0.19 Å.", "With the Fermi level at the valence-band top, the formation energy is 3.84 eV at a charge of 0. By these runs that charge is never stable.", "The remaining notes are on the crystal's structure and ground state.", "The crystal lies 36 meV per atom above another structure of this formula, one from our own calculations in space group Pnma."]}, "run_times": {"this_property": ["Our DFT code, r²SCAN single point (10 atoms, 60 k-points): 7 s on 4 vCPUs (AMD EPYC).", "Our DFT code, HSE06 single point with band energies (10 atoms, 60 k-points, bands at 1 k-point): 62 s on 16 vCPUs (AMD EPYC).", "Our DFT code, r²SCAN single point with band energies (10 atoms, 120 k-points, bands at 4 k-points): 9 s on 4 vCPUs (AMD EPYC).", "Our DFT code, r²SCAN DFPT Γ-point phonons, permittivity and Born charges with their ground state (10 atoms, 96 k-points, further k-points of its own for the field's response): 36 s on 16 vCPUs (AMD EPYC).", "pydefect, finite-size charge corrections, 27 runs: 2 to 4 s each on 4 vCPUs, summing to 77 s.", "Its runs, timed or not, include those on the perfect crystal, and any on an element, but not those behind its hull of competing phases."]}}